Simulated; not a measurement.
{"property": "capture of carriers at a defect's level", "host": "rutile GeO₂", "formula": "GeO2", "space_group": "P4_2/mnm", "defect": "Pt on a site of Ge", "symbol": "Pt_Ge", "level": "(+1/0)", "series": ["Capture at the levels of Pt_Ge in rutile GeO₂", "Capture at the (+1/0) level of Pt_Ge in rutile GeO₂, alone and with a neighbouring defect", "Capture at the (+1/0) level of defects on a site of Ge in rutile GeO₂", "Capture at the (+1/0) level of Pt on a cation's site, in several hosts"], "method": "Every value is calculated by DFT, and not measured, in our plane-wave PAW DFT code. Each is under its method's name: the screened hybrid HSE06; DD-r²SCAN, which is r²SCAN with a share of 1/ε∞ = 0.249 of unscreened exact exchange; the middle-range hybrid HISS; or plain r²SCAN, whose gap is too narrow. The cell has 144 sites, on r²SCAN's lattice, with one mean-value k-point and smooth cutoffs centred on 510 eV (HSE06 and HISS) and 570 eV (DD-r²SCAN and r²SCAN). Each charge's start came from a search of many sites, shapes and spins in r²SCAN and HSE06. HSE06 relaxed those starts. To find two states that a downhill path joins, one charge's structure is then given the other charge and relaxed. Each method relaxed both states at those spins, and followed each along the line through the minima, with closed shells kept unpolarised. Lower electronic states were searched for at both minima's structures, and not at the other points. The points take a looser SCF tolerance than the default, which moved a test's energy by under 0.2 meV. Where the carrier leaves its orbital on the defect, the difference of the two curves is extended as a straight line. Levels have Kumagai and Oba's correction (Phys. Rev. B 89, 195205), and count from that method's own band edges. The ions beyond the cell are added, as a second vibration that a point charge displaces, to the relaxation energies, Huang–Rhys factors, light, barriers and cross-sections. Cross-sections follow Alkauskas, Yan and Van de Walle (Phys. Rev. B 90, 075202), on each method's anharmonic curves. All take HSE06's electron–phonon coupling with the bands within 26 meV of the edge, uncorrected for the cell's charge, and a point charge's Sommerfeld factor at HSE06's harmonic mean mass. That analysis is by our own code. There is no spin–orbit coupling, dispersion term, vibrational entropy or narrowing of the gap by vibrations.", "lab_check": {"result": "This kind missed most of the marks that were set before it was compared with measurements. Only its levels passed. The figures are HSE06's, mostly for Si, Ge and GaN, and no gate oxide or silicon nitride was checked.", "levels": "Passed in HSE06 and DD-r²SCAN, and missed in the other two. 55 of 57 were found, and missed by 0.13 eV on average (10% of the gap), and by up to 0.67. DD-r²SCAN's missed by 0.13, HISS's by 0.18 and r²SCAN's by 0.28. Differences within a host missed by 0.14 eV, which is 90% of their mean size, though those over 0.2 eV had the right sign in 93% of pairs. The only three in oxides (Ga₂O₃ and ZnO) were all about 0.4 eV too shallow (34 to 71% of their depth). HSE06's gaps of GaN and AlN are 8% too narrow, and the other hybrids' 5 to 16% too wide. Oxides' gaps may be further off.", "relaxation_energies": "Missed. 20 were too large by 0.17 eV on average (53% of the measured mean), as an offset and not a factor, and the other hybrids' were larger still. In GaN about 0.07 eV of that comes from how the measured ones are defined. Changes within a host were good to 28%, and those over 0.1 eV had the right sign in 96% of pairs. Ten phonon energies were 37% too low, largely as they leave out the ions beyond the cell.", "light": "Missed. All 16 energies were too low, by 0.45 eV on average (17%; DD-r²SCAN's missed by 12% and HISS's by 11%) and by up to 1.3 in ZnO, though changes over 0.2 eV within a host all had the right sign. Ten widths in GaN were within 11% on average, but their order was unreliable.", "cross_sections": "Missed badly. 30 of 44 got a value. The 16 that release under three times their relaxation energy were off by a median factor of 10, and by up to 10⁵. The other 14 were off by a median factor of about 6,000, and by up to 10¹⁰ or more, nearly all too low, as were all 7 at attractive centres.", "barriers": "Missed. The cross-sections' own had a value for only 11, which missed by 0.02 eV on average, or as much as their size. Of the 16 classical barriers on the curves, 8 were under 0.1 eV, and the rest were 0.12 to 2.3 eV. So a high barrier or a small cross-section here doesn't show that the real capture is slow."}, "known_error": "A random sample, of 69 levels of 25 defects, was repeated in HSE06 in a cell about twice as large, at one k-point. In gaps over 2 eV the levels moved by 0.3% of the gap on average, the relaxation energies by 1.5% of their mean and the barriers by 5% of theirs. In narrower gaps those were 1.3%, 7% and 27%, the last mostly in a few cases. Cross-sections typically moved under twofold, but at worst by over 10⁵ (in Ge). By the later, fuller set of those repeats, about one in nine distances between the minima, and one in seven Huang–Rhys factors, moved by 10% or more. Searching 26 crossings in all coordinates changed their barriers by about 20% of their mean, and lowered 5 by over 0.1 eV. In a small cell, VASP's HSE06 repeated 172 sums of the two relaxation energies to 0.3% of their mean in the wider gaps, and to 0.5% in the narrower. In one more it ended in another electronic state, and was 55% higher. A barrier that rests on an extended curve is rough. Searching 47 defects again, with three times the random moves, found a state that was over 0.1 eV lower at 5 of their 154 stable charges (3%), all in oxides.", "definitions": "Q is the mass-weighted distance along the straight line from the higher charge's minimum (x = 0) to the lower's (x = 1). A charge's relaxation energy is its energy at the other's structure above its own minimum. Its phonon energy is from the cell's curvature along Q about that minimum, and its Huang–Rhys factor counts the phonons in its relaxation. A barrier on the curves is the least classical energy at which the two states meet, with the carrier at its band's edge. Tunnelling or a crossing off the line can make a real activation energy far lower, and a repulsive centre's field adds to it. Marcus's is (released − λ)²/4λ, for the mean relaxation energy λ, where the two are within twofold. A capture is inverted if it releases more than the final charge's relaxation energy. Light's energies are vertical ones, between the level and that band's edge. They're given where they lie in the gap and both charges keep the carrier on the defect, and don't show that it glows. A width is at half height, for a Gaussian. It takes one vibration along the line for all those in the cell, and so is narrower than they would give wherever soft and stiff ones both take part. A cross-section is for direct capture by many phonons alone, into one final structure, and is the coefficient over √(3kT/m), with the density-of-states mass. It leaves out capture through excited or hydrogen-like states, other vibrations, Auger capture and light, so a real one can be far larger. The carrier is taken to be in its band, though many oxides trap holes by themselves. A host's atom between the sites, with an empty site beside it, has sometimes just swung aside by about 1 Å, with its bonds whole. A small v is a vacancy.", "band_gap_eV": {"HSE06": 3.77, "DD-r²SCAN": 5.0, "HISS": 5.04, "r²SCAN": 2.5}, "level_above_valence_band_eV": {"HSE06": 0.49, "DD-r²SCAN": 0.93, "HISS": 0.75, "r²SCAN": 0.04}, "distance_between_the_minima_u½Å": {"HSE06": 0.83, "DD-r²SCAN": 0.86, "HISS": 0.88, "r²SCAN": 0.74}, "longest_move_of_an_atom_Å": {"HSE06": 0.05, "DD-r²SCAN": 0.06, "HISS": 0.06, "r²SCAN": 0.04}, "part_of_each_relaxation_energy_from_ions_beyond_the_cell_eV": 0.32, "states": [{"charge": 1, "net_spin_μB": 1, "structure_in_HSE06": "One Pt lies on a 6-fold site of Ge, with 6 O at 1.91 to 1.95 Å.", "relaxation_is_a_rough_one_from_an_extended_curve_in": "r²SCAN", "relaxation_energy_eV": {"HSE06": 0.68, "DD-r²SCAN": 0.72, "HISS": 0.77, "r²SCAN": 0.53}, "phonon_energy_meV": {"HSE06": 66, "DD-r²SCAN": 68, "HISS": 70, "r²SCAN": 58}, "Huang_Rhys_factor": {"HSE06": 8.9, "DD-r²SCAN": 9.5, "HISS": 10.0, "r²SCAN": 7.1}}, {"charge": 0, "net_spin_μB": 0, "structure_in_HSE06": "One Pt lies on a 6-fold site of Ge, with 6 O at 1.96 Å.", "relaxation_energy_eV": {"HSE06": 0.72, "DD-r²SCAN": 0.77, "HISS": 0.82, "r²SCAN": 0.6}, "phonon_energy_meV": {"HSE06": 70, "DD-r²SCAN": 71, "HISS": 73, "r²SCAN": 66}, "Huang_Rhys_factor": {"HSE06": 9.3, "DD-r²SCAN": 9.8, "HISS": 10.0, "r²SCAN": 7.8}}], "electron_capture": {"reaction": "Pt_Ge(+1) + e⁻ → Pt_Ge(0)", "centre": "attractive", "energy_released_eV": {"HSE06": 3.29, "DD-r²SCAN": 4.07, "HISS": 4.29, "r²SCAN": 2.46}, "barrier_on_the_curves_eV": {"DD-r²SCAN": "over 2.5", "HISS": "over 2.5"}, "Marcus's_barrier_eV": {"HSE06": 2.38, "DD-r²SCAN": "over 2.5", "HISS": "over 2.5", "r²SCAN": 1.57}, "emitted_light_eV": {"HSE06": 2.56, "DD-r²SCAN": 3.3, "HISS": 3.47, "r²SCAN": 1.86}, "its_width_at_0_K_eV": {"HSE06": 0.57, "DD-r²SCAN": 0.59, "HISS": 0.61, "r²SCAN": 0.53}, "absorbed_light_that_frees_the_carrier_eV": {"DD-r²SCAN": 4.8}, "doubts_on_the_cross_section": "In HSE06 the capture releases over three times its relaxation energy, where one vibration gives far too little, and other routes usually take over. The coupling along the line is very weak, as it is where symmetry forbids it, so other vibrations, or a band just past the edge, may carry the capture. An attractive centre often captures much faster through its hydrogen-like states.", "direct_multiphonon_cross_section_at_300_K_cm²": {"HSE06": "under 1e-24", "DD-r²SCAN": "under 1e-24", "HISS": "under 1e-24", "r²SCAN": "under 1e-24"}, "in_HSE06": {"coupling_eV_per_u½Å": 0.0001, "coupling_taken_at": "Pt_Ge(0)", "Sommerfeld_factor_at_300_K": 6.5}}, "hole_capture": {"reaction": "Pt_Ge(0) + h⁺ → Pt_Ge(+1)", "centre": "neutral", "energy_released_eV": {"HSE06": 0.49, "DD-r²SCAN": 0.93, "HISS": 0.75, "r²SCAN": 0.04}, "barrier_rests_on_an_extended_curve_in": "DD-r²SCAN and r²SCAN", "barrier_on_the_curves_eV": {"HSE06": 0.01, "DD-r²SCAN": 0.02, "HISS": 0.0}, "Marcus's_barrier_eV": {"HSE06": 0.02, "DD-r²SCAN": 0.01, "HISS": 0.0, "r²SCAN": 0.12}, "emitted_light_eV": {"DD-r²SCAN": 0.2}, "absorbed_light_that_frees_the_carrier_eV": {"HSE06": 1.21, "DD-r²SCAN": 1.7, "HISS": 1.57, "r²SCAN": 0.65}, "direct_multiphonon_cross_section_at_300_K_cm²": {"HSE06": 5.1e-15, "DD-r²SCAN": 7e-15, "HISS": 8.5e-15, "r²SCAN": 1.3e-16}, "its_range_among_the_hybrids_in_decades": 0.2, "in_HSE06": {"coupling_eV_per_u½Å": 0.075, "coupling_taken_at": "Pt_Ge(+1)", "Sommerfeld_factor_at_300_K": 1.0, "coefficient_at_300_K_cm³_per_s": 5.3e-08, "cross_section_cm²": {"150 K": 7.5e-15, "450 K": 4e-15}, "its_activation_energy_near_300_K_eV": -0.02}}, "agreement_between_methods": {"the_level_lies": {"in the gap's lower half": "HSE06, DD-r²SCAN, HISS and r²SCAN"}, "the_lower_barrier_on_the_curves_is": {"the hole's": "HSE06, DD-r²SCAN, HISS and r²SCAN"}, "the_electron's_capture_is": {"inverted": "HSE06, DD-r²SCAN, HISS and r²SCAN"}, "the_hole's_capture_is": {"not inverted": "HSE06, HISS and r²SCAN", "inverted": "DD-r²SCAN"}, "range_of_λ_among_the_hybrids_as_percent_of_its_mean": 13}, "atoms_in_HSE06": {"orbital_that_takes_the_carrier": "By Löwdin's projections at x = 0.5 and one k-point, which can make like atoms differ, it has 39% on Pt1 (mostly d), 13% on O1 (mostly p), 13% on O2 (mostly p), 6% on O3 (mostly p), 6% on O4 (mostly p) and 6% on O5 (mostly p), and 1% on the half of the atoms that is furthest from the defect.", "bonds_and_near_distances_that_change_most_Å_from_+1_to_0": ["Ge2–O1 1.923 → 1.865", "Ge5–O1 1.923 → 1.865", "Ge4–O2 1.922 → 1.865", "Ge3–O2 1.922 → 1.865", "O1–Pt1 1.912 → 1.964", "O2–Pt1 1.912 → 1.964"], "columns": "atom | place at x = 0, in Å from the defect's middle | move to x = 1, in Å | moments at x = 0 and 1, in μB | Bader charges likewise", "nearest_atoms": ["Pt1 | 0.00 0.00 0.00 | 0.00 0.00 0.00 | 0.43 0.00 | 2.00 1.80", "O1 | 1.35 -1.35 0.00 | 0.04 -0.04 0.00 | 0.14 0.00 | -1.09 -1.19", "O2 | -1.35 1.35 0.00 | -0.04 0.04 0.00 | 0.14 0.00 | -1.09 -1.19", "O3 | 0.86 0.86 -1.51 | 0.01 0.01 -0.02 | 0.05 0.00 | -1.13 -1.18", "O4 | -0.86 -0.86 1.51 | -0.01 -0.01 0.02 | 0.05 0.00 | -1.13 -1.18", "O5 | -0.86 -0.86 -1.51 | -0.01 -0.01 -0.02 | 0.05 0.00 | -1.13 -1.18", "O6 | 0.86 0.86 1.51 | 0.01 0.01 0.02 | 0.04 0.00 | -1.13 -1.18", "Ge1 | 2.23 2.23 -1.44 | -0.02 -0.02 0.00 | 0.00 0.00 | 2.64 2.63", "Ge2 | 2.23 -2.23 1.47 | -0.01 0.01 -0.02 | 0.00 0.00 | 2.64 2.64", "Ge3 | -2.23 2.23 -1.47 | 0.01 -0.01 0.02 | 0.00 0.00 | 2.64 2.64", "Ge4 | -2.23 2.23 1.47 | 0.01 -0.01 -0.02 | 0.00 0.00 | 2.64 2.64", "Ge5 | 2.23 -2.23 -1.47 | -0.01 0.01 0.02 | 0.00 0.00 | 2.64 2.64"]}, "curves_in_HSE06": {"columns": "x | Q in u½Å | the cell's energy in eV above its own minimum, of Pt_Ge(+1) | of Pt_Ge(0). Brackets mark a point that the curve leaves out, as one charge's electrons are changing their state there or before it, and a dash one that wasn't obtained.", "points": ["-2.66 | -2.21 | 2.604 | 5.270", "-1.96 | -1.63 | 1.403 | 3.451", "-1.28 | -1.07 | 0.602 | 2.068", "-0.62 | -0.52 | 0.141 | 1.049", "0.00 | 0.00 | 0.000 | 0.400", "0.25 | 0.21 | 0.022 | 0.226", "0.50 | 0.42 | 0.090 | 0.101", "0.75 | 0.62 | 0.201 | 0.025", "1.00 | 0.83 | 0.355 | 0.000", "1.59 | 1.32 | (0.797) | 0.142", "2.21 | 1.84 | – | 0.604", "2.84 | 2.36 | – | 1.405", "3.49 | 2.90 | – | 2.606"]}, "host_crystal": {"primitive_cell_Å": ["0.0000 0.0000 2.8701", "4.4116 0.0000 0.0000", "0.0000 4.4116 0.0000"], "supercell_matrix": [[3, 0, 2], [-3, 2, 0], [-3, 0, 2]], "nearest_image_Å": 12.3, "means_over_directions_in_r²SCAN": {"optical_permittivity": 4.02, "static_permittivity": 13.1, "mean_longitudinal_optical_phonon_meV": 91}, "masses_of_one_band_and_valley_in_HSE06": {"electron": {"density_of_states": 0.27, "harmonic_mean": 0.27}, "hole": {"density_of_states": 1.3, "harmonic_mean": 1.3}}}, "run_times": ["HSE06 relaxation and search for lower electronic states in our DFT code, 3 runs (144 atoms): 18 to 24 s each on one H100.", "HSE06 in our DFT code: both charges' relaxations, the points of both curves, and the searches for lower electronic states (144 atoms): 152 s on one H100.", "HSE06 relaxation of the perfect supercell, and band edges in the primitive cell, in our DFT code (144 atoms): 15 s on one H100.", "HSE06 electron–phonon couplings with the band edges in our DFT code (144 atoms): 129 s on one H100.", "DD-r²SCAN in our DFT code: both charges' relaxations, the points of both curves, and the searches for lower electronic states (144 atoms): 231 s on one H100.", "DD-r²SCAN relaxation of the perfect supercell, and band edges in the primitive cell, in our DFT code (144 atoms): 15 s on one H100.", "HISS in our DFT code: both charges' relaxations, the points of both curves, and the searches for lower electronic states (144 atoms): 269 s on one H100.", "HISS relaxation of the perfect supercell, and band edges in the primitive cell, in our DFT code (144 atoms): 26 s on one H100.", "r²SCAN in our DFT code: both charges' relaxations, the points of both curves, and the searches for lower electronic states (144 atoms): 605 s on 32 vCPUs (AMD EPYC 9755).", "r²SCAN relaxation of the perfect supercell, and band edges in the primitive cell, in our DFT code (144 atoms): 18 s on 32 vCPUs (AMD EPYC 9755)."]}